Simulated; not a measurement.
{"material": "amorphous Si₀.₇Sr₀.₃O₁.₂₄N₀.₃₁ on GaN", "family": "amorphous insulators on GaN and silicon carbide", "design": {"channel": "GaN", "host": "Si", "guest": "Sr", "share": 0.3, "nitrogen": 0.2}, "what": "one periodic stack of amorphous Si₀.₇Sr₀.₃O₁.₂₄N₀.₃₁ and GaN(0001), with two interfaces", "formula": "Ga120Sr14H18N136O65Si33", "method": "Quenched from the melt with the learned potential PET-MAD, and partly relaxed in r²SCAN with the channel's inner planes held. The barriers use this stack's line-up, HSE06 edges for the channel, and dielectric-dependent PBE0 edges for the vibrating glass. The channel is two mirrored halves, whose backs are capped with hydrogen and face each other across a gap.", "check_against_measurements": {"summary": "Barriers for holes were compared with 18 photoemission values from three groups, mostly of simple oxides on GaN. A change of insulator within one group's values was 0.63 eV off, against 1.03 eV for predicting no change, but among the metal oxides alone it was hardly better than predicting no change. Barriers for electrons failed the same check (1.6 eV off, no better than no change), and oxynitrides, the interface's own dipole and the other properties are unchecked.", "properties": {"barrier for holes": {"bar": "missed, with an error in a change of 0.63 eV, where 0.5 was allowed and predicting no change gives 1.03", "least_change_taken_as_resolved": "0.65 eV"}}, "failed": {"barrier for electrons": "an error in a change of 1.63 eV, against a bar of 0.50 and 1.60 for predicting no change"}}, "known_limit": "Against 12 measured cases on GaN and SiC, ten of this method's conduction edges were within about 0.8 eV, as often high as low. MgO's was about 3 eV too low, and that of an oxide of Al and Ti 1.5 eV too high. So a change in the barrier for electrons between insulators was no better than predicting none.", "caveats": ["By our own rule, a cell is partly crystallised if its cations' strongest Bragg peak is over half a perfect crystal's. Glassy ones have 0.15 to 0.4 of it, and some lie between.", "The hybrid's gaps of these glasses can miss those of real films by about 2 eV either way. Silica's is 9.9 eV against a measured 8.9 (Afanas'ev and Stesmans, 2000), and MgO's barriers on GaN are 2.3 eV for holes and 0.1 for electrons, against a measured 1.2 and 2.8 (Supardan and colleagues, 2019)."], "against_photoemission": "This very pair wasn't compared. In the check's SiO₂ on GaN, the barrier for holes is within 0.1 eV of the median of 2 series of measurements (whose values span 1.2 eV). Nitrogen moves the valence edge, and this design may miss by another amount.", "quench_ps": 13.8, "partly_crystallised": false, "strongest_bragg_peak_of_the_cations": 0.168, "barriers_ev": {"electrons": 2.306, "holes": 1.065}, "r2scan_gap_at_one_k_point_ev": 0.965, "largest_force_left_ev_angstrom": 0.121, "structure_from_learned_potential": {"lattice_angstrom": [[9.567, 5.524, 0.0], [-9.567, 5.524, 0.0], [0.0, 0.0, 47.965]], "sites_fractional": [["Ga", 0.0064, 0.5062, 0.5861], ["Ga", 0.1709, 0.8366, 0.5806], ["Ga", 0.0051, 0.0015, 0.5848], ["Ga", 0.1683, 0.3373, 0.584], ["Ga", 0.3382, 0.6705, 0.5793], ["Ga", 0.3379, 0.168, 0.5828], ["Ga", 0.4968, 0.4999, 0.583], ["Ga", 0.6664, 0.8331, 0.5845], ["Ga", 0.5026, 0.9998, 0.5869], ["Ga", 0.6683, 0.3441, 0.5884], ["Ga", 0.8382, 0.6726, 0.5837], ["Ga", 0.8428, 0.1879, 0.5933], ["N", 0.1683, 0.6682, 0.5693], ["N", 0.3419, 0.0034, 0.5702], ["N", 0.1683, 0.1684, 0.572], ["N", 0.3332, 0.5011, 0.5698], ["N", 0.5065, 0.8403, 0.5701], ["N", 0.5033, 0.335, 0.571], ["N", 0.6676, 0.6671, 0.5713], ["N", 0.8374, 0.0074, 0.5762], ["N", 0.6694, 0.1734, 0.576], ["N", 0.8372, 0.5034, 0.573], ["N", 0.0029, 0.8389, 0.57], ["N", 0.0022, 0.3386, 0.5716], ["Ga", 0.1653, 0.6655, 0.5295], ["Ga", 0.3358, 0.0007, 0.5301], ["Ga", 0.1667, 0.1669, 0.5307], ["Ga", 0.3328, 0.499, 0.5297], ["Ga", 0.5016, 0.8358, 0.53], ["Ga", 0.5015, 0.3333, 0.5306], ["Ga", 0.6667, 0.6668, 0.5306], ["Ga", 0.8342, 0.0028, 0.5325], ["Ga", 0.668, 0.1681, 0.5332], ["Ga", 0.8338, 0.4994, 0.5316], ["Ga", 0.9999, 0.8342, 0.5298], ["Ga", 0.9992, 0.3335, 0.5315], ["N", 0.0, 0.5, 0.5175], ["N", 0.1667, 0.8333, 0.5175], ["N", 0.0, 0.0, 0.5175], ["N", 0.1667, 0.3333, 0.5175], ["N", 0.3333, 0.6667, 0.5175], ["N", 0.3333, 0.1667, 0.5175], ["N", 0.5, 0.5, 0.5175], ["N", 0.6667, 0.8333, 0.5175], ["N", 0.5, 0.0, 0.5175], ["N", 0.6667, 0.3333, 0.5175], ["N", 0.8333, 0.6667, 0.5175], ["N", 0.8333, 0.1667, 0.5175], ["Ga", 0.0, 0.5, 0.4767], ["Ga", 0.1667, 0.8333, 0.4767], ["Ga", 0.0, 0.0, 0.4767], ["Ga", 0.1667, 0.3333, 0.4767], ["Ga", 0.3333, 0.6667, 0.4767], ["Ga", 0.3333, 0.1667, 0.4767], ["Ga", 0.5, 0.5, 0.4767], ["Ga", 0.6667, 0.8333, 0.4767], ["Ga", 0.5, 0.0, 0.4767], ["Ga", 0.6667, 0.3333, 0.4767], ["Ga", 0.8333, 0.6667, 0.4767], ["Ga", 0.8333, 0.1667, 0.4767], ["N", 0.1667, 0.6667, 0.4633], ["N", 0.3333, 1.0, 0.4633], ["N", 0.1667, 0.1667, 0.4633], ["N", 0.3333, 0.5, 0.4633], ["N", 0.5, 0.8333, 0.4633], ["N", 0.5, 0.3333, 0.4633], ["N", 0.6667, 0.6667, 0.4633], ["N", 0.8333, 1.0, 0.4633], ["N", 0.6667, 0.1667, 0.4633], ["N", 0.8333, 0.5, 0.4633], ["N", 0.0, 0.8333, 0.4633], ["N", 1.0, 0.3333, 0.4633], ["Ga", 0.1667, 0.6667, 0.4225], ["Ga", 0.3333, 1.0, 0.4225], ["Ga", 0.1667, 0.1667, 0.4225], ["Ga", 0.3333, 0.5, 0.4225], ["Ga", 0.5, 0.8333, 0.4225], ["Ga", 0.5, 0.3333, 0.4225], ["Ga", 0.6667, 0.6667, 0.4225], ["Ga", 0.8333, 1.0, 0.4225], ["Ga", 0.6667, 0.1667, 0.4225], ["Ga", 0.8333, 0.5, 0.4225], ["Ga", 0.0, 0.8333, 0.4225], ["Ga", 1.0, 0.3333, 0.4225], ["N", 0.0, 0.5, 0.4092], ["N", 0.1667, 0.8333, 0.4092], ["N", 0.0, 0.0, 0.4092], ["N", 0.1667, 0.3333, 0.4092], ["N", 0.3333, 0.6667, 0.4092], ["N", 0.3333, 0.1667, 0.4092], ["N", 0.5, 0.5, 0.4092], ["N", 0.6667, 0.8333, 0.4092], ["N", 0.5, 0.0, 0.4092], ["N", 0.6667, 0.3333, 0.4092], ["N", 0.8333, 0.6667, 0.4092], ["N", 0.8333, 0.1667, 0.4092], ["Ga", 0.0, 0.5, 0.3684], ["Ga", 0.1667, 0.8333, 0.3684], ["Ga", 0.0, 0.0, 0.3684], ["Ga", 0.1667, 0.3333, 0.3684], ["Ga", 0.3333, 0.6667, 0.3684], ["Ga", 0.3333, 0.1667, 0.3684], ["Ga", 0.5, 0.5, 0.3684], ["Ga", 0.6667, 0.8333, 0.3684], ["Ga", 0.5, 0.0, 0.3684], ["Ga", 0.6667, 0.3333, 0.3684], ["Ga", 0.8333, 0.6667, 0.3684], ["Ga", 0.8333, 0.1667, 0.3684], ["N", 0.1667, 0.6667, 0.355], ["N", 0.3333, 1.0, 0.355], ["N", 0.1667, 0.1667, 0.355], ["N", 0.3333, 0.5, 0.355], ["N", 0.5, 0.8333, 0.355], ["N", 0.5, 0.3333, 0.355], ["N", 0.6667, 0.6667, 0.355], ["N", 0.8333, 1.0, 0.355], ["N", 0.6667, 0.1667, 0.355], ["N", 0.8333, 0.5, 0.355], ["N", 0.0, 0.8333, 0.355], ["N", 1.0, 0.3333, 0.355], ["H", 0.3333, 1.0, 0.3338], ["H", 0.1667, 0.1667, 0.3338], ["H", 0.3333, 0.5, 0.3338], ["H", 0.5, 0.8333, 0.3338], ["H", 0.6667, 0.6667, 0.3338], ["H", 0.6667, 0.1667, 0.3338], ["H", 0.8333, 0.5, 0.3338], ["H", 0.0, 0.8333, 0.3338], ["H", 1.0, 0.3333, 0.3338], ["Ga", 0.9952, 0.4952, 0.9998], ["Ga", 0.1649, 0.8301, 0.9961], ["Ga", 0.997, 0.9983, 0.0001], ["Ga", 0.1623, 0.3299, 0.9995], ["Ga", 0.3276, 0.6617, 0.996], ["Ga", 0.3341, 0.1604, 0.0022], ["Ga", 0.4871, 0.4868, 0.9996], ["Ga", 0.6615, 0.8274, 0.007], ["Ga", 0.4943, 0.9928, 0.9988], ["Ga", 0.6639, 0.3294, 0.0039], ["Ga", 0.8272, 0.6598, 0.9997], ["Ga", 0.8284, 0.1638, 0.9997], ["N", 0.1632, 0.6618, 0.0118], ["N", 0.3296, 0.9913, 0.0143], ["N", 0.166, 0.1627, 0.0135], ["N", 0.3272, 0.4993, 0.0128], ["N", 0.494, 0.8273, 0.0128], ["N", 0.4992, 0.3311, 0.015], ["N", 0.6573, 0.6577, 0.0132], ["N", 0.8283, 0.9966, 0.0138], ["N", 0.6613, 0.1585, 0.014], ["N", 0.8304, 0.4973, 0.0144], ["N", 0.9954, 0.8292, 0.0115], ["N", 0.9956, 0.3285, 0.0139], ["Ga", 0.1667, 0.6666, 0.0527], ["Ga", 0.3325, 0.9981, 0.0541], ["Ga", 0.167, 0.1668, 0.054], ["Ga", 0.3321, 0.5007, 0.0534], ["Ga", 0.4967, 0.8325, 0.0543], ["Ga", 0.4997, 0.3332, 0.055], ["Ga", 0.6655, 0.6635, 0.0546], ["Ga", 0.8345, 0.0015, 0.0549], ["Ga", 0.6659, 0.1645, 0.0544], ["Ga", 0.834, 0.5, 0.0546], ["Ga", 0.0009, 0.833, 0.053], ["Ga", 0.0001, 0.3334, 0.054], ["N", 0.0, 0.5, 0.0675], ["N", 0.1667, 0.8333, 0.0675], ["N", 0.0, 0.0, 0.0675], ["N", 0.1667, 0.3333, 0.0675], ["N", 0.3333, 0.6667, 0.0675], ["N", 0.3333, 0.1667, 0.0675], ["N", 0.5, 0.5, 0.0675], ["N", 0.6667, 0.8333, 0.0675], ["N", 0.5, 0.0, 0.0675], ["N", 0.6667, 0.3333, 0.0675], ["N", 0.8333, 0.6667, 0.0675], ["N", 0.8333, 0.1667, 0.0675], ["Ga", 0.0, 0.5, 0.1083], ["Ga", 0.1667, 0.8333, 0.1083], ["Ga", 0.0, 0.0, 0.1083], ["Ga", 0.1667, 0.3333, 0.1083], ["Ga", 0.3333, 0.6667, 0.1083], ["Ga", 0.3333, 0.1667, 0.1083], ["Ga", 0.5, 0.5, 0.1083], ["Ga", 0.6667, 0.8333, 0.1083], ["Ga", 0.5, 0.0, 0.1083], ["Ga", 0.6667, 0.3333, 0.1083], ["Ga", 0.8333, 0.6667, 0.1083], ["Ga", 0.8333, 0.1667, 0.1083], ["N", 0.1667, 0.6667, 0.1216], ["N", 0.3333, 1.0, 0.1216], ["N", 0.1667, 0.1667, 0.1216], ["N", 0.3333, 0.5, 0.1216], ["N", 0.5, 0.8333, 0.1216], ["N", 0.5, 0.3333, 0.1216], ["N", 0.6667, 0.6667, 0.1216], ["N", 0.8333, 1.0, 0.1216], ["N", 0.6667, 0.1667, 0.1216], ["N", 0.8333, 0.5, 0.1216], ["N", 0.0, 0.8333, 0.1216], ["N", 1.0, 0.3333, 0.1216], ["Ga", 0.1667, 0.6667, 0.1624], ["Ga", 0.3333, 1.0, 0.1624], ["Ga", 0.1667, 0.1667, 0.1624], ["Ga", 0.3333, 0.5, 0.1624], ["Ga", 0.5, 0.8333, 0.1624], ["Ga", 0.5, 0.3333, 0.1624], ["Ga", 0.6667, 0.6667, 0.1624], ["Ga", 0.8333, 1.0, 0.1624], ["Ga", 0.6667, 0.1667, 0.1624], ["Ga", 0.8333, 0.5, 0.1624], ["Ga", 0.0, 0.8333, 0.1624], ["Ga", 1.0, 0.3333, 0.1624], ["N", 0.0, 0.5, 0.1758], ["N", 0.1667, 0.8333, 0.1758], ["N", 0.0, 0.0, 0.1758], ["N", 0.1667, 0.3333, 0.1758], ["N", 0.3333, 0.6667, 0.1758], ["N", 0.3333, 0.1667, 0.1758], ["N", 0.5, 0.5, 0.1758], ["N", 0.6667, 0.8333, 0.1758], ["N", 0.5, 0.0, 0.1758], ["N", 0.6667, 0.3333, 0.1758], ["N", 0.8333, 0.6667, 0.1758], ["N", 0.8333, 0.1667, 0.1758], ["Ga", 0.0, 0.5, 0.2166], ["Ga", 0.1667, 0.8333, 0.2166], ["Ga", 0.0, 0.0, 0.2166], ["Ga", 0.1667, 0.3333, 0.2166], ["Ga", 0.3333, 0.6667, 0.2166], ["Ga", 0.3333, 0.1667, 0.2166], ["Ga", 0.5, 0.5, 0.2166], ["Ga", 0.6667, 0.8333, 0.2166], ["Ga", 0.5, 0.0, 0.2166], ["Ga", 0.6667, 0.3333, 0.2166], ["Ga", 0.8333, 0.6667, 0.2166], ["Ga", 0.8333, 0.1667, 0.2166], ["N", 0.1667, 0.6667, 0.2299], ["N", 0.3333, 1.0, 0.2299], ["N", 0.1667, 0.1667, 0.2299], ["N", 0.3333, 0.5, 0.2299], ["N", 0.5, 0.8333, 0.2299], ["N", 0.5, 0.3333, 0.2299], ["N", 0.6667, 0.6667, 0.2299], ["N", 0.8333, 1.0, 0.2299], ["N", 0.6667, 0.1667, 0.2299], ["N", 0.8333, 0.5, 0.2299], ["N", 0.0, 0.8333, 0.2299], ["N", 1.0, 0.3333, 0.2299], ["H", 0.3333, 1.0, 0.2512], ["H", 0.1667, 0.1667, 0.2512], ["H", 0.3333, 0.5, 0.2512], ["H", 0.5, 0.8333, 0.2512], ["H", 0.6667, 0.6667, 0.2512], ["H", 0.6667, 0.1667, 0.2512], ["H", 0.8333, 0.5, 0.2512], ["H", 0.0, 0.8333, 0.2512], ["H", 1.0, 0.3333, 0.2512], ["N", 0.626, 0.8257, 0.7229], ["O", 0.2894, 0.4909, 0.7638], ["O", 0.38, 0.164, 0.9656], ["O", 0.4347, 0.8968, 0.7086], ["O", 0.8251, 0.7799, 0.9189], ["O", 0.104, 0.8986, 0.8275], ["Si", 0.4548, 0.2347, 0.8015], ["Sr", 0.3453, 0.3393, 0.8767], ["O", 0.2841, 0.1562, 0.8072], ["Si", 0.4555, 0.0287, 0.7874], ["Si", 0.3371, 0.7431, 0.8879], ["O", 0.3438, 0.6236, 0.7044], ["Si", 0.2228, 0.53, 0.8465], ["O", 0.8847, 0.314, 0.7526], ["O", 0.114, 0.2152, 0.7593], ["N", 0.0597, 0.5387, 0.6261], ["Si", 0.5014, 0.1494, 0.9515], ["O", 0.3278, 0.8538, 0.9097], ["O", 0.2947, 0.7667, 0.6599], ["O", 0.9688, 0.0196, 0.9626], ["Si", 0.4862, 0.7849, 0.7028], ["O", 0.2304, 0.0907, 0.8665], ["N", 0.5608, 0.9738, 0.7779], ["Si", 0.7345, 0.46, 0.8057], ["N", 0.07, 0.5295, 0.7162], ["O", 0.9545, 0.9984, 0.851], ["N", 0.1432, 0.3039, 0.9606], ["O", 0.4403, 0.835, 0.8597], ["O", 0.273, 0.2261, 0.921], ["Si", 0.6511, 0.9127, 0.794], ["O", 0.9425, 0.4636, 0.9627], ["Sr", 0.7269, 0.9324, 0.9175], ["O", 0.4252, 0.4251, 0.9643], ["O", 0.6051, 0.7872, 0.6214], ["O", 0.7314, 0.8567, 0.7739], ["Si", 0.2088, 0.9829, 0.6349], ["O", 0.7801, 0.7077, 0.7394], ["Sr", 0.8558, 0.4911, 0.6623], ["O", 0.7931, 0.3455, 0.917], ["O", 0.3196, 0.1309, 0.6205], ["O", 0.6548, 0.3949, 0.6266], ["Si", 0.8203, 0.3213, 0.9506], ["O", 0.1753, 0.5726, 0.8178], ["Si", 0.0447, 0.3783, 0.6367], ["Si", 0.9278, 0.8146, 0.6452], ["O", 0.4729, 0.3389, 0.6663], ["O", 0.7803, 0.0812, 0.8712], ["O", 0.1453, 0.3624, 0.8505], ["Si", 0.8998, 0.4082, 0.7252], ["O", 0.6369, 0.6032, 0.6565], ["Sr", 0.5445, 0.5755, 0.7728], ["N", 0.8765, 0.26, 0.6299], ["Si", 0.655, 0.758, 0.6522], ["O", 0.3827, 0.3326, 0.7439], ["Si", 0.2937, 0.3431, 0.943], ["Si", 0.2451, 0.3564, 0.7453], ["O", 0.3375, 0.6934, 0.6181], ["Si", 0.1842, 0.9876, 0.8003], ["Sr", 0.2077, 0.6617, 0.7678], ["Si", 0.429, 0.6365, 0.9337], ["O", 0.492, 0.1197, 0.8174], ["O", 0.0369, 0.7331, 0.7528], ["Si", 0.8003, 0.983, 0.8498], ["N", 0.1862, 0.8372, 0.9579], ["Si", 0.9891, 0.168, 0.9493], ["N", 0.488, 0.9914, 0.9575], ["Sr", 0.9702, 0.3089, 0.8869], ["O", 0.9868, 0.7543, 0.6683], ["Si", 0.7184, 0.6431, 0.9354], ["Si", 0.6492, 0.3528, 0.9063], ["Sr", 0.0193, 0.6527, 0.8469], ["Sr", 0.2311, 0.2503, 0.6639], ["Si", 0.5513, 0.4467, 0.6418], ["O", 0.7761, 0.6159, 0.9638], ["N", 0.1924, 0.6075, 0.875], ["O", 0.064, 0.9739, 0.7795], ["N", 0.3533, 0.6986, 0.956], ["Sr", 0.4578, 0.0793, 0.8701], ["O", 0.1532, 0.3342, 0.6223], ["O", 0.2814, 0.9178, 0.7899], ["N", 0.4591, 0.1652, 0.7687], ["N", 0.1826, 0.8344, 0.6194], ["Sr", 0.1803, 0.8297, 0.7025], ["O", 0.2474, 0.0159, 0.6672], ["Si", 0.1816, 0.4935, 0.7002], ["O", 0.6608, 0.2817, 0.964], ["O", 0.502, 0.9677, 0.6267], ["Sr", 0.6472, 0.1027, 0.7304], ["O", 0.7699, 0.0162, 0.8172], ["O", 0.4671, 0.1684, 0.7136], ["O", 0.4489, 0.4571, 0.6195], ["O", 0.7896, 0.5887, 0.7828], ["O", 0.6089, 0.3295, 0.8743], ["O", 0.9248, 0.9793, 0.7348], ["O", 0.8023, 0.3114, 0.6994], ["O", 0.8203, 0.864, 0.6572], ["Sr", 0.5128, 0.1445, 0.666], ["Sr", 0.0884, 0.947, 0.925], ["Si", 0.8718, 0.6393, 0.7518], ["O", 0.1991, 0.3603, 0.713], ["Si", 0.0733, 0.0557, 0.7509], ["N", 0.5408, 0.7955, 0.6683], ["O", 0.3998, 0.5851, 0.8481], ["O", 0.3328, 0.479, 0.9212], ["O", 0.6735, 0.8186, 0.8565], ["N", 0.8426, 0.1819, 0.959], ["Si", 0.7626, 0.8464, 0.7398], ["Si", 0.33, 0.8409, 0.9465], ["Si", 0.4542, 0.8147, 0.6408], ["O", 0.5354, 0.7693, 0.811], ["O", 0.5248, 0.1976, 0.9188], ["O", 0.0314, 0.8312, 0.8778], ["O", 0.652, 0.4917, 0.9181], ["O", 0.4602, 0.7257, 0.9041], ["N", 0.5609, 0.4019, 0.8072], ["N", 0.8481, 0.4335, 0.8211], ["Si", 0.0807, 0.9618, 0.8579], ["O", 0.1254, 0.4225, 0.6685], ["O", 0.853, 0.6995, 0.6211], ["Sr", 0.9603, 0.3112, 0.7997], ["O", 0.8217, 0.5012, 0.733], ["Si", 0.1965, 0.7006, 0.6322], ["Si", 0.3851, 0.1843, 0.7385], ["Si", 0.5139, 0.7508, 0.8448], ["O", 0.9713, 0.1387, 0.9163], ["O", 0.5887, 0.6785, 0.9425], ["O", 0.2101, 0.0703, 0.7338], ["O", 0.0483, 0.9694, 0.6291]]}, "structure_after_r2scan": {"lattice_angstrom": [[9.567, 5.524, 0.0], [-9.567, 5.524, 0.0], [0.0, 0.0, 47.965]], "sites_fractional": [["Ga", 0.007, 0.5066, 0.5867], ["Ga", 0.1709, 0.8362, 0.581], ["Ga", 0.0054, 0.002, 0.5851], ["Ga", 0.167, 0.3363, 0.5838], ["Ga", 0.3385, 0.6706, 0.5799], ["Ga", 0.338, 0.1682, 0.5827], ["Ga", 0.4965, 0.5001, 0.5833], ["Ga", 0.6664, 0.8339, 0.5852], ["Ga", 0.5028, 0.0008, 0.5866], ["Ga", 0.669, 0.3464, 0.5887], ["Ga", 0.8382, 0.6739, 0.5841], ["Ga", 0.8413, 0.1886, 0.5931], ["N", 0.169, 0.6683, 0.5696], ["N", 0.3414, 0.0032, 0.5701], ["N", 0.1685, 0.1683, 0.5718], ["N", 0.3329, 0.5013, 0.57], ["N", 0.5067, 0.8402, 0.5704], ["N", 0.5035, 0.3361, 0.5712], ["N", 0.6673, 0.6682, 0.5717], ["N", 0.8372, 0.0075, 0.5762], ["N", 0.6688, 0.1749, 0.5757], ["N", 0.838, 0.5051, 0.5733], ["N", 0.0033, 0.8393, 0.5702], ["N", 0.0019, 0.3394, 0.5714], ["Ga", 0.1655, 0.6654, 0.5298], ["Ga", 0.3357, 0.0006, 0.5302], ["Ga", 0.1665, 0.1668, 0.5307], ["Ga", 0.3327, 0.4992, 0.5298], ["Ga", 0.5017, 0.8358, 0.5302], ["Ga", 0.5016, 0.3336, 0.5308], ["Ga", 0.6668, 0.6671, 0.5309], ["Ga", 0.8342, 0.0027, 0.5327], ["Ga", 0.6678, 0.1685, 0.5332], ["Ga", 0.834, 0.4997, 0.5318], ["Ga", 1.0, 0.8343, 0.53], ["Ga", 0.9992, 0.3339, 0.5315], ["N", 0.0, 0.5, 0.5175], ["N", 0.1667, 0.8333, 0.5175], ["N", 0.0, 0.0, 0.5175], ["N", 0.1667, 0.3333, 0.5175], ["N", 0.3333, 0.6667, 0.5175], ["N", 0.3333, 0.1667, 0.5175], ["N", 0.5, 0.5, 0.5175], ["N", 0.6667, 0.8333, 0.5175], ["N", 0.5, 0.0, 0.5175], ["N", 0.6667, 0.3333, 0.5175], ["N", 0.8333, 0.6667, 0.5175], ["N", 0.8333, 0.1667, 0.5175], ["Ga", 0.0, 0.5, 0.4767], ["Ga", 0.1667, 0.8333, 0.4767], ["Ga", 0.0, 0.0, 0.4767], ["Ga", 0.1667, 0.3333, 0.4767], ["Ga", 0.3333, 0.6667, 0.4767], ["Ga", 0.3333, 0.1667, 0.4767], ["Ga", 0.5, 0.5, 0.4767], ["Ga", 0.6667, 0.8333, 0.4767], ["Ga", 0.5, 0.0, 0.4767], ["Ga", 0.6667, 0.3333, 0.4767], ["Ga", 0.8333, 0.6667, 0.4767], ["Ga", 0.8333, 0.1667, 0.4767], ["N", 0.1667, 0.6667, 0.4633], ["N", 0.3333, 1.0, 0.4633], ["N", 0.1667, 0.1667, 0.4633], ["N", 0.3333, 0.5, 0.4633], ["N", 0.5, 0.8333, 0.4633], ["N", 0.5, 0.3333, 0.4633], ["N", 0.6667, 0.6667, 0.4633], ["N", 0.8333, 1.0, 0.4633], ["N", 0.6667, 0.1667, 0.4633], ["N", 0.8333, 0.5, 0.4633], ["N", 0.0, 0.8333, 0.4633], ["N", 1.0, 0.3333, 0.4633], ["Ga", 0.1667, 0.6667, 0.4225], ["Ga", 0.3333, 1.0, 0.4225], ["Ga", 0.1667, 0.1667, 0.4225], ["Ga", 0.3333, 0.5, 0.4225], ["Ga", 0.5, 0.8333, 0.4225], ["Ga", 0.5, 0.3333, 0.4225], ["Ga", 0.6667, 0.6667, 0.4225], ["Ga", 0.8333, 1.0, 0.4225], ["Ga", 0.6667, 0.1667, 0.4225], ["Ga", 0.8333, 0.5, 0.4225], ["Ga", 0.0, 0.8333, 0.4225], ["Ga", 1.0, 0.3333, 0.4225], ["N", 0.0, 0.5, 0.4092], ["N", 0.1667, 0.8333, 0.4092], ["N", 0.0, 0.0, 0.4092], ["N", 0.1667, 0.3333, 0.4092], ["N", 0.3333, 0.6667, 0.4092], ["N", 0.3333, 0.1667, 0.4092], ["N", 0.5, 0.5, 0.4092], ["N", 0.6667, 0.8333, 0.4092], ["N", 0.5, 0.0, 0.4092], ["N", 0.6667, 0.3333, 0.4092], ["N", 0.8333, 0.6667, 0.4092], ["N", 0.8333, 0.1667, 0.4092], ["Ga", 0.0, 0.5, 0.3684], ["Ga", 0.1667, 0.8333, 0.3684], ["Ga", 0.0, 0.0, 0.3684], ["Ga", 0.1667, 0.3333, 0.3684], ["Ga", 0.3333, 0.6667, 0.3684], ["Ga", 0.3333, 0.1667, 0.3684], ["Ga", 0.5, 0.5, 0.3684], ["Ga", 0.6667, 0.8333, 0.3684], ["Ga", 0.5, 0.0, 0.3684], ["Ga", 0.6667, 0.3333, 0.3684], ["Ga", 0.8333, 0.6667, 0.3684], ["Ga", 0.8333, 0.1667, 0.3684], ["N", 0.1667, 0.6667, 0.355], ["N", 0.3333, 1.0, 0.355], ["N", 0.1667, 0.1667, 0.355], ["N", 0.3333, 0.5, 0.355], ["N", 0.5, 0.8333, 0.355], ["N", 0.5, 0.3333, 0.355], ["N", 0.6667, 0.6667, 0.355], ["N", 0.8333, 1.0, 0.355], ["N", 0.6667, 0.1667, 0.355], ["N", 0.8333, 0.5, 0.355], ["N", 0.0, 0.8333, 0.355], ["N", 1.0, 0.3333, 0.355], ["H", 0.3333, 1.0, 0.3338], ["H", 0.1667, 0.1667, 0.3338], ["H", 0.3333, 0.5, 0.3338], ["H", 0.5, 0.8333, 0.3338], ["H", 0.6667, 0.6667, 0.3338], ["H", 0.6667, 0.1667, 0.3338], ["H", 0.8333, 0.5, 0.3338], ["H", 0.0, 0.8333, 0.3338], ["H", 1.0, 0.3333, 0.3338], ["Ga", 0.9963, 0.496, 0.9996], ["Ga", 0.1666, 0.8311, 0.9956], ["Ga", 0.9985, 1.0, 0.9998], ["Ga", 0.1635, 0.3313, 0.999], ["Ga", 0.3294, 0.6637, 0.9959], ["Ga", 0.3354, 0.1613, 0.0018], ["Ga", 0.4879, 0.488, 0.9996], ["Ga", 0.6625, 0.8285, 0.0064], ["Ga", 0.4957, 0.9946, 0.9986], ["Ga", 0.6652, 0.3308, 0.0035], ["Ga", 0.8286, 0.6616, 0.9997], ["Ga", 0.8296, 0.1651, 0.9993], ["N", 0.1642, 0.6625, 0.0116], ["N", 0.3312, 0.9929, 0.0141], ["N", 0.1678, 0.1643, 0.0132], ["N", 0.3281, 0.5004, 0.0127], ["N", 0.4954, 0.8292, 0.0128], ["N", 0.5004, 0.332, 0.0148], ["N", 0.6582, 0.6589, 0.013], ["N", 0.8296, 0.9981, 0.0135], ["N", 0.6629, 0.1603, 0.0138], ["N", 0.8313, 0.4984, 0.0142], ["N", 0.9972, 0.8309, 0.0114], ["N", 0.9967, 0.3294, 0.0137], ["Ga", 0.1667, 0.6666, 0.0526], ["Ga", 0.3326, 0.9983, 0.0539], ["Ga", 0.1673, 0.167, 0.0538], ["Ga", 0.3319, 0.5007, 0.0533], ["Ga", 0.4969, 0.8328, 0.0541], ["Ga", 0.4998, 0.3332, 0.0548], ["Ga", 0.6655, 0.6637, 0.0544], ["Ga", 0.8345, 0.0017, 0.0547], ["Ga", 0.6659, 0.1647, 0.0542], ["Ga", 0.834, 0.5001, 0.0545], ["Ga", 0.0012, 0.8333, 0.0529], ["Ga", 0.0002, 0.3335, 0.0538], ["N", 0.0, 0.5, 0.0675], ["N", 0.1667, 0.8333, 0.0675], ["N", 0.0, 0.0, 0.0675], ["N", 0.1667, 0.3333, 0.0675], ["N", 0.3333, 0.6667, 0.0675], ["N", 0.3333, 0.1667, 0.0675], ["N", 0.5, 0.5, 0.0675], ["N", 0.6667, 0.8333, 0.0675], ["N", 0.5, 0.0, 0.0675], ["N", 0.6667, 0.3333, 0.0675], ["N", 0.8333, 0.6667, 0.0675], ["N", 0.8333, 0.1667, 0.0675], ["Ga", 0.0, 0.5, 0.1083], ["Ga", 0.1667, 0.8333, 0.1083], ["Ga", 0.0, 0.0, 0.1083], ["Ga", 0.1667, 0.3333, 0.1083], ["Ga", 0.3333, 0.6667, 0.1083], ["Ga", 0.3333, 0.1667, 0.1083], ["Ga", 0.5, 0.5, 0.1083], ["Ga", 0.6667, 0.8333, 0.1083], ["Ga", 0.5, 0.0, 0.1083], ["Ga", 0.6667, 0.3333, 0.1083], ["Ga", 0.8333, 0.6667, 0.1083], ["Ga", 0.8333, 0.1667, 0.1083], ["N", 0.1667, 0.6667, 0.1216], ["N", 0.3333, 1.0, 0.1216], ["N", 0.1667, 0.1667, 0.1216], ["N", 0.3333, 0.5, 0.1216], ["N", 0.5, 0.8333, 0.1216], ["N", 0.5, 0.3333, 0.1216], ["N", 0.6667, 0.6667, 0.1216], ["N", 0.8333, 1.0, 0.1216], ["N", 0.6667, 0.1667, 0.1216], ["N", 0.8333, 0.5, 0.1216], ["N", 0.0, 0.8333, 0.1216], ["N", 1.0, 0.3333, 0.1216], ["Ga", 0.1667, 0.6667, 0.1624], ["Ga", 0.3333, 1.0, 0.1624], ["Ga", 0.1667, 0.1667, 0.1624], ["Ga", 0.3333, 0.5, 0.1624], ["Ga", 0.5, 0.8333, 0.1624], ["Ga", 0.5, 0.3333, 0.1624], ["Ga", 0.6667, 0.6667, 0.1624], ["Ga", 0.8333, 1.0, 0.1624], ["Ga", 0.6667, 0.1667, 0.1624], ["Ga", 0.8333, 0.5, 0.1624], ["Ga", 0.0, 0.8333, 0.1624], ["Ga", 1.0, 0.3333, 0.1624], ["N", 0.0, 0.5, 0.1758], ["N", 0.1667, 0.8333, 0.1758], ["N", 0.0, 0.0, 0.1758], ["N", 0.1667, 0.3333, 0.1758], ["N", 0.3333, 0.6667, 0.1758], ["N", 0.3333, 0.1667, 0.1758], ["N", 0.5, 0.5, 0.1758], ["N", 0.6667, 0.8333, 0.1758], ["N", 0.5, 0.0, 0.1758], ["N", 0.6667, 0.3333, 0.1758], ["N", 0.8333, 0.6667, 0.1758], ["N", 0.8333, 0.1667, 0.1758], ["Ga", 0.0, 0.5, 0.2166], ["Ga", 0.1667, 0.8333, 0.2166], ["Ga", 0.0, 0.0, 0.2166], ["Ga", 0.1667, 0.3333, 0.2166], ["Ga", 0.3333, 0.6667, 0.2166], ["Ga", 0.3333, 0.1667, 0.2166], ["Ga", 0.5, 0.5, 0.2166], ["Ga", 0.6667, 0.8333, 0.2166], ["Ga", 0.5, 0.0, 0.2166], ["Ga", 0.6667, 0.3333, 0.2166], ["Ga", 0.8333, 0.6667, 0.2166], ["Ga", 0.8333, 0.1667, 0.2166], ["N", 0.1667, 0.6667, 0.2299], ["N", 0.3333, 1.0, 0.2299], ["N", 0.1667, 0.1667, 0.2299], ["N", 0.3333, 0.5, 0.2299], ["N", 0.5, 0.8333, 0.2299], ["N", 0.5, 0.3333, 0.2299], ["N", 0.6667, 0.6667, 0.2299], ["N", 0.8333, 1.0, 0.2299], ["N", 0.6667, 0.1667, 0.2299], ["N", 0.8333, 0.5, 0.2299], ["N", 0.0, 0.8333, 0.2299], ["N", 1.0, 0.3333, 0.2299], ["H", 0.3333, 1.0, 0.2512], ["H", 0.1667, 0.1667, 0.2512], ["H", 0.3333, 0.5, 0.2512], ["H", 0.5, 0.8333, 0.2512], ["H", 0.6667, 0.6667, 0.2512], ["H", 0.6667, 0.1667, 0.2512], ["H", 0.8333, 0.5, 0.2512], ["H", 0.0, 0.8333, 0.2512], ["H", 1.0, 0.3333, 0.2512], ["N", 0.6328, 0.7987, 0.722], ["O", 0.3141, 0.4916, 0.76], ["O", 0.3848, 0.1686, 0.9652], ["O", 0.4143, 0.8477, 0.7183], ["O", 0.8303, 0.7828, 0.9176], ["O", 0.1271, 0.9117, 0.8261], ["Si", 0.4756, 0.2382, 0.7978], ["Sr", 0.362, 0.3528, 0.8764], ["O", 0.3044, 0.1635, 0.8031], ["Si", 0.4726, 0.0296, 0.7851], ["Si", 0.3497, 0.7518, 0.8871], ["O", 0.3533, 0.601, 0.6996], ["Si", 0.2419, 0.5405, 0.845], ["O", 0.8925, 0.2991, 0.7515], ["O", 0.1336, 0.2151, 0.7579], ["N", 0.0637, 0.5405, 0.6266], ["Si", 0.5054, 0.1525, 0.951], ["O", 0.3357, 0.858, 0.9095], ["O", 0.3005, 0.7723, 0.6604], ["O", 0.9729, 0.0227, 0.9623], ["Si", 0.4864, 0.7649, 0.7044], ["O", 0.2507, 0.1083, 0.8638], ["N", 0.5766, 0.9727, 0.7758], ["Si", 0.7572, 0.4645, 0.8051], ["N", 0.0841, 0.5249, 0.717], ["O", 0.9727, 0.0078, 0.8494], ["N", 0.1469, 0.3067, 0.96], ["O", 0.4584, 0.8465, 0.8596], ["O", 0.2798, 0.2331, 0.9203], ["Si", 0.6689, 0.9163, 0.7926], ["O", 0.945, 0.4655, 0.9626], ["Sr", 0.7363, 0.9362, 0.914], ["O", 0.4288, 0.4306, 0.9641], ["O", 0.608, 0.7971, 0.6228], ["O", 0.7476, 0.8578, 0.7726], ["Si", 0.2116, 0.9838, 0.635], ["O", 0.806, 0.7099, 0.7398], ["Sr", 0.8605, 0.4954, 0.6635], ["O", 0.7976, 0.3489, 0.9164], ["O", 0.3232, 0.1322, 0.6204], ["O", 0.6543, 0.3999, 0.6272], ["Si", 0.8238, 0.3232, 0.95], ["O", 0.1981, 0.58, 0.8155], ["Si", 0.0415, 0.3757, 0.6365], ["Si", 0.9299, 0.8179, 0.6455], ["O", 0.4741, 0.3468, 0.6668], ["O", 0.7992, 0.0936, 0.8688], ["O", 0.164, 0.3731, 0.8496], ["Si", 0.9133, 0.4057, 0.7261], ["O", 0.6373, 0.6118, 0.6573], ["Sr", 0.5661, 0.5753, 0.7692], ["N", 0.8723, 0.2638, 0.6291], ["Si", 0.6593, 0.7686, 0.6537], ["O", 0.3988, 0.327, 0.7396], ["Si", 0.2984, 0.3485, 0.9424], ["Si", 0.2627, 0.3524, 0.7426], ["O", 0.3421, 0.6966, 0.6187], ["Si", 0.203, 0.9937, 0.7981], ["Sr", 0.2505, 0.6806, 0.7631], ["Si", 0.4367, 0.6429, 0.9336], ["O", 0.5101, 0.1238, 0.8147], ["O", 0.0641, 0.7398, 0.7518], ["Si", 0.8193, 0.9937, 0.8479], ["N", 0.1898, 0.8391, 0.9575], ["Si", 0.9922, 0.1704, 0.9487], ["N", 0.4918, 0.9949, 0.9575], ["Sr", 0.9852, 0.3194, 0.8854], ["O", 0.9892, 0.7575, 0.6686], ["Si", 0.7252, 0.6485, 0.935], ["Si", 0.6538, 0.3569, 0.9061], ["Sr", 0.0401, 0.664, 0.8436], ["Sr", 0.231, 0.2481, 0.663], ["Si", 0.5528, 0.4558, 0.6424], ["O", 0.7867, 0.6262, 0.9634], ["N", 0.2083, 0.6189, 0.8728], ["O", 0.0773, 0.9726, 0.7778], ["N", 0.3591, 0.7028, 0.956], ["Sr", 0.4672, 0.0885, 0.8676], ["O", 0.149, 0.3305, 0.6219], ["O", 0.2984, 0.9217, 0.788], ["N", 0.4782, 0.1643, 0.7654], ["N", 0.1858, 0.8352, 0.6197], ["Sr", 0.1897, 0.8349, 0.703], ["O", 0.2523, 0.02, 0.6669], ["Si", 0.1859, 0.4822, 0.6992], ["O", 0.6647, 0.2848, 0.9637], ["O", 0.5037, 0.9722, 0.6262], ["Sr", 0.6609, 0.1012, 0.7288], ["O", 0.7892, 0.022, 0.8152], ["O", 0.4723, 0.148, 0.7103], ["O", 0.451, 0.4649, 0.6199], ["O", 0.8265, 0.6074, 0.7852], ["O", 0.6107, 0.3369, 0.8742], ["O", 0.9377, 0.9796, 0.733], ["O", 0.8118, 0.3191, 0.6997], ["O", 0.8258, 0.8711, 0.6578], ["Sr", 0.522, 0.1597, 0.6617], ["Sr", 0.0926, 0.9471, 0.9243], ["Si", 0.8993, 0.646, 0.7535], ["O", 0.2025, 0.3471, 0.7111], ["Si", 0.0868, 0.0546, 0.7493], ["N", 0.5483, 0.8121, 0.6698], ["O", 0.4189, 0.5963, 0.8479], ["O", 0.3399, 0.4859, 0.9209], ["O", 0.6917, 0.8305, 0.8561], ["N", 0.8457, 0.184, 0.9586], ["Si", 0.7778, 0.8417, 0.7388], ["Si", 0.3345, 0.8443, 0.9461], ["Si", 0.461, 0.8212, 0.6411], ["O", 0.5541, 0.7777, 0.8106], ["O", 0.53, 0.2009, 0.9184], ["O", 0.0556, 0.8463, 0.8764], ["O", 0.6575, 0.4957, 0.9183], ["O", 0.4703, 0.7326, 0.9039], ["N", 0.584, 0.4054, 0.8029], ["N", 0.865, 0.4332, 0.8217], ["Si", 0.1019, 0.9756, 0.8562], ["O", 0.1175, 0.4109, 0.6682], ["O", 0.8522, 0.7036, 0.6215], ["Sr", 0.987, 0.3238, 0.799], ["O", 0.8414, 0.4996, 0.7372], ["Si", 0.2017, 0.7029, 0.6328], ["Si", 0.3985, 0.1769, 0.7355], ["Si", 0.5315, 0.7621, 0.8443], ["O", 0.9765, 0.1434, 0.9156], ["O", 0.5965, 0.6846, 0.9426], ["O", 0.222, 0.0652, 0.732], ["O", 0.0514, 0.9705, 0.629]]}, "definitions": "The barrier for holes is the channel's valence edge less the insulator's, and that for electrons is the insulator's conduction edge less the channel's. By our own rule, the glass's valence edge passes over one filled level for every 20 anions, which in oxides usually puts it 0.2 to 0.7 eV under the highest, and with nitrogen can put it further. Its conduction edge passes over up to as many empty levels that are spread over fewer than ten atoms.", "run_times": ["r²SCAN and HSE06 on the channel's crystal (4 atoms): 11 s on 16 vCPUs (Intel Xeon).", "melt, quench and vibrations of the glass with PET-MAD, 6 runs (117 atoms): 1,943 to 2,346 s each on 4 vCPUs (AMD EPYC).", "r²SCAN relaxation of the glass in the DFT code, 6 runs (117 atoms): 270 to 652 s each on 16 vCPUs (AMD EPYC, Intel Xeon).", "levels of the glass in the DFT code, once with HSE06 and twice with dielectric-dependent PBE0, 6 runs (117 atoms): 281 to 407 s each on 16 vCPUs (Intel Xeon).", "melt and quench of the insulator on the channel with PET-MAD, 10 runs (296 atoms): 750 to 1,705 s each on 16 vCPUs (AMD EPYC, Intel Xeon).", "r²SCAN relaxation of the stack in the DFT code, 10 runs (386 atoms): 484 to 1,129 s each on 16 vCPUs (Intel Xeon)."]}